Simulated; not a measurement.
{"formula": "CsAg2HfF8", "space_group": "C2/m", "property": "electric field gradients and quadrupole couplings", "method": {"name": "r²SCAN", "program": "dft", "known_error": "In our tests on 74 crystals, none a known magnet or with a U, 83 quadrupole couplings lay typically 10% from the measured ones, but small ones can be far off, and in four salts with nearly degenerate d orbitals Fe's Mössbauer splittings were mostly 1.6 to 3 times too large."}, "notes": ["The gradients are for atoms at rest. Vzz is the tensor's principal value of largest size. A coupling is the size of eQVzz/h, for the isotope's tabulated quadrupole moment Q (Stone, IAEA, INDC(NDS)-0833, 2021). A site's number counts its element's sites in the structure's order.", "Spin–orbit coupling is left out, which can move the gradients at and beside Hf. In our tests it moved some heavy elements' by next to nothing, and Bi's in Bi₂Se₃ by over half.", "The gradients are those of the magnetic state, whose order, uneven filling of the orbitals or slight distortion can give a site a gradient or an asymmetry that the structure's symmetry forbids. Where it makes a site's atoms differ, the largest is given. An NQR line leaves out the hyperfine field of that order, which would split it.", "The remaining notes are on the crystal's structure and ground state.", "r²SCAN can choose the wrong magnetic order, or give one to a crystal that really has none."], "caution": "The crystal's structure or ground state is in some doubt; see the notes after the results.", "values": {"sites": {"Cs": {"Vzz_1e21_V_per_m2": -14.8, "asymmetry": 0.12, "Vzz_axis": "at 22° to its shortest bond (to F)", "isotope": "133Cs", "quadrupole_coupling_size_MHz": 1.23, "highest_NQR_line_MHz": 0.262}, "Ag": {"Vzz_1e21_V_per_m2": 8.34, "asymmetry": 0.39}, "Hf": {"Vzz_1e21_V_per_m2": -5.39, "asymmetry": 0.39, "isotope": "177Hf", "quadrupole_coupling_size_MHz": 439, "highest_NQR_line_MHz": 92.7}, "F1": {"Vzz_1e21_V_per_m2": 6.19, "asymmetry": 0.52}, "F2": {"Vzz_1e21_V_per_m2": 13.7, "asymmetry": 0.14}, "F3": {"Vzz_1e21_V_per_m2": 4.88, "asymmetry": 0.05}}}, "structure": {"cell": {"a": 8.49, "b": 6.745, "c": 8.378, "beta": 109.53}, "sites": [["Cs", "2a", 0, 0, 0], ["Ag", "4i", 0.4496, 0, 0.7774], ["Hf", "2c", 0, 0, 0.5], ["F", "4i", 0.2456, 0, 0.5318], ["F", "4i", 0.3459, 0, 0.9891], ["F", "8j", 0.041, 0.2054, 0.6816]], "relaxed_in": "r²SCAN", "starting_structure": "a calculated one from the Alexandria database"}, "ground_state": {"method": "r²SCAN", "program": "dft", "energy_above_hull_meV_per_atom": 89, "magnetic_order": "ferromagnetic", "kind_of_order_is_decided_in_this_method": false}, "notes_on_the_results": {"notes": ["The remaining notes are on the crystal's structure and ground state.", "The magnetic order is undecided, since the lowest states are too close to rank with confidence.", "The gap depends on the order: in r²SCAN and on the same k-points, another state, with opposed spins and no net moment, has a gap that is 0.12 eV wider.", "In r²SCAN, a gap as narrow as this crystal's is often half the real one, or less."]}, "run_times": {"this_property": ["r²SCAN single point with electric field gradients (12 atoms, 192 k-points, spin-polarised): 11 s on 16 vCPUs (AMD EPYC)."]}}